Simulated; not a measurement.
{"formula": "Cu2ZnSnSe2S2", "space_group": "Fmm2", "property": "electric field gradients and quadrupole couplings", "method": {"name": "r²SCAN", "program": "dft", "known_error": "In our tests on 74 crystals, 83 quadrupole couplings of various elements lay typically 10% from the measured ones, and within 25% four times in five, though small ones can be far off."}, "notes": ["The gradients are for atoms at rest. Vzz is the tensor's principal value of largest size. A coupling is the size of eQVzz/h, for the isotope's tabulated quadrupole moment Q (Stone, IAEA, INDC(NDS)-0833, 2021).", "Spin–orbit coupling is left out, which can move the gradients at and beside Sn. In our tests it moved some heavy elements' by next to nothing, and Bi's in Bi₂Se₃ by over half.", "The remaining notes are on the crystal's structure and ground state.", "The ground state's two gaps alone don't show whether spin–orbit coupling has inverted the bands.", "r²SCAN puts Cu's and Ag's filled d levels too high, so such a compound's gap is typically 0.6 to 1.1 eV too narrow, and can close."], "values": {"sites": {"Cu": {"Vzz_1e21_V_per_m2": 2.18, "asymmetry": 0.06, "Vzz_axis": "along a", "isotope": "63Cu", "quadrupole_coupling_size_MHz": 11.6, "highest_NQR_line_MHz": 5.8}, "Zn": {"Vzz_1e21_V_per_m2": -0.97, "asymmetry": 0.57, "isotope": "67Zn", "quadrupole_coupling_size_MHz": 2.85, "highest_NQR_line_MHz": 0.81}, "Sn": {"Vzz_1e21_V_per_m2": -2.66, "asymmetry": 0.08}, "Se": {"Vzz_1e21_V_per_m2": 26.7, "asymmetry": 0.54}, "S": {"Vzz_1e21_V_per_m2": 10.1, "asymmetry": 0.21, "isotope": "33S", "quadrupole_coupling_size_MHz": 16.9, "highest_NQR_line_MHz": 8.52}}}, "structure": {"cell": {"a": 7.794, "b": 7.877, "c": 11.151}, "sites": [["Cu", "8b", 0.25, 0.25, 0], ["Zn", "4a", 0, 0, 0.2283], ["Sn", "4a", 0, 0, 0.7349], ["Se", "8c", 0, 0.2388, 0.3705], ["S", "8d", 0.2447, 0, 0.1036]], "relaxed_in": "r²SCAN", "starting_structure": "a calculated one from the Materials Project"}, "ground_state": {"method": "r²SCAN", "program": "dft", "energy_above_hull_meV_per_atom": 21, "magnetic_order": "none"}, "notes_on_the_results": {"notes": ["Among the atoms of Cu, Vzz lies along 2 different directions.", "By Löwdin's projections, Cu's d orbitals hold 9.81 electrons, and dxy + dx²−y² − (dxz + dyz)/2 − dz² is 0.00, with z along the axis of Vzz. These counts move charge from anions to cations, so they compare only between sites with like neighbours, and to about 0.03 electron. A positive imbalance makes Vzz more positive, but uneven p orbitals, which aren't counted, often outweigh it."]}, "run_times": {"this_property": ["r²SCAN single point with electric field gradients (8 atoms, 245 k-points): 17 s on 4 vCPUs (AMD EPYC).", "r²SCAN single point (8 atoms, 245 k-points): 36 s on 4 vCPUs (AMD EPYC).", "Together these used 3.5 vCPU-minutes."]}}